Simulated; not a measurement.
{"formula": "UTeS", "space_group": "Pnma", "property": "electric field gradients and quadrupole couplings", "method": {"name": "r²SCAN", "program": "dft", "known_error": "In our tests on 74 crystals, none a known magnet or with a U, 83 quadrupole couplings lay typically 10% from the measured ones, but small ones can be far off, and in four salts with nearly degenerate d orbitals Fe's Mössbauer splittings were mostly 1.6 to 3 times too large."}, "notes": ["The gradients are for atoms at rest. Vzz is the tensor's principal value of largest size. A coupling is the size of eQVzz/h, for the isotope's tabulated quadrupole moment Q (Stone, IAEA, INDC(NDS)-0833, 2021).", "Spin–orbit coupling is left out, which can move the gradients at and beside U and Te. In our tests it moved some heavy elements' by next to nothing, and Bi's in Bi₂Se₃ by over half.", "The gradients are those of the magnetic state, whose order, uneven filling of the orbitals or slight distortion can give a site a gradient or an asymmetry that the structure's symmetry forbids. Where it makes a site's atoms differ, the largest is given. An NQR line leaves out the hyperfine field of that order, which would split it.", "The remaining notes are on the crystal's structure and ground state.", "A partly filled 5f shell has several states in r²SCAN, and a calculation can end in one that is up to 0.1 eV per atom above the lowest, with another gap and another ranking of the magnetic orders. In our tests, r²SCAN's volumes for metals with moments on uranium ran from 4% too small to 7% too large.", "DFT can miss strong correlation in the 5f bands of uranium, so the real states at the Fermi level may be quite different.", "r²SCAN can give a metal moments that are too large, or that the real one lacks, and can choose the wrong order."], "caution": "Some of these results are doubtful; see the notes after them.", "values": {"sites": {"U": {"Vzz_1e21_V_per_m2": null}, "Te": {"Vzz_1e21_V_per_m2": -6.37, "asymmetry": 0.18}, "S": {"Vzz_1e21_V_per_m2": 0.85, "asymmetry": 0.16, "Vzz_axis": "at 52° to its shortest bond (to U)", "isotope": "33S", "quadrupole_coupling_size_MHz": 1.43, "highest_NQR_line_MHz": 0.719}}}, "structure": {"cell": {"a": 7.762, "b": 4.313, "c": 8.959}, "sites": [["U", "4c", 0.209, 0.25, 0.1217], ["Te", "4c", 0.4727, 0.25, 0.8377], ["S", "4c", 0.3533, 0.25, 0.4323]], "relaxed_in": "r²SCAN", "starting_structure": "a calculated one from the Materials Project"}, "ground_state": {"method": "r²SCAN", "program": "dft", "energy_above_hull_meV_per_atom": 0, "magnetic_order": "antiferromagnetic"}, "notes_on_the_results": {"notes": ["In 10²¹ V/m², Vzz comes out as +6.35 (asymmetry 0.77) at U. That isn't given as a value, since the f shell may be partly filled, and this calculation can't be relied on for which of its orbitals are filled.", "By Löwdin's projections, S's p orbital along the axis of Vzz holds 1.50 electrons, and the two across it 1.51 each on average. These counts move charge from anions to cations, so they compare only between sites with like neighbours, and to about 0.03 electron. In our tests an imbalance of under 0.2 electron followed the gradient poorly.", "At Te, a coarser mesh of k-points may change the gradient by up to a quarter, or by 0.04 × 10²¹ V/m² where it is small.", "The remaining notes are on the crystal's structure and ground state.", "The ground state's moments on uranium are the spins alone, without the orbital moments that spin–orbit coupling brings. The real moments on uranium, and their order, may be quite different, and in many such metals they vanish.", "The ground state's bands, in r²SCAN, touch or overlap only slightly, and that functional can close a real gap.", "Spin–orbit coupling takes the ground state's density of states at the Fermi level from 0.14 to 0.29 per eV per atom."]}, "run_times": {"this_property": ["r²SCAN single point with electric field gradients, 2 runs (12 atoms, spin-polarised): 2.1 min (320 k-points) and 3.2 min (600 k-points) on 16 vCPUs (AMD EPYC).", "r²SCAN single point (12 atoms, 320 k-points, spin-polarised): 2.2 min on 16 vCPUs (AMD EPYC).", "Together these used 2.0 vCPU-hours."]}}